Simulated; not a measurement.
{"formula": "Lu2SiO5", "space_group": "P2_1/c", "property": "point defect", "of": {"defect": "Zr on Lu's site", "site": ["Lu", "4e", 0.3557, 0.141, 0.0082]}, "method": {"name": "r²SCAN supercell at one k-point, searched from several starting structures in PBEsol, corrected for its size, and set against HSE06's band edges", "program": "VASP 6.6.1, with our DFT code for the band edges and the permittivity, and pydefect 0.10.1 for the correction"}, "notes": ["Where Zr has a partly filled d or f shell, its levels are less sure, since r²SCAN misplaces such a shell.", "The remaining notes are on the crystal's structure and ground state.", "A real form can lie above another if it is made at high pressure or temperature. DFT can also misrank two forms, as r²SCAN puts rutile above anatase, and hcp Co above bcc.", "The gap in r²SCAN is typically 20 to 30% too narrow, by our tests."], "caution": "Some of these results are doubtful; see the notes after them.", "values": {"host_band_gap_eV": 6.35, "stable_charges": [1, 0, -1], "transition_levels": [{"charges": "+1/0", "above_valence_band_eV": 5.08, "below_conduction_band_eV": 1.27}, {"charges": "0/-1", "above_valence_band_eV": 6.32, "below_conduction_band_eV": 0.03}], "formation_energy_with_fermi_level_at_valence_band_top_eV": {"+1": -3.56, "0": 1.51, "-1": 7.83, "-2": 14.31}, "formation_energy_with_fermi_level_in_mid_gap_eV": -0.39, "growth_for_these_energies": {"favours_the_defect": "most", "chemical_potentials_from_elements_at_0_K_eV": {"Zr": -1.86, "Lu": -2.54}, "in_equilibrium_with": ["the phases into which the crystal would decompose, in its place", "solid Lu₂O₃ from the Materials Project", "solid Lu₆Si₄O₁₇ (structure by analogy)", "solid ZrSi from the Materials Project", "solid Lu₄Zr₃O₁₂ from the Materials Project"]}, "unpaired_electrons": {"+1": 0, "0": 1, "-1": 0}, "capture_of_a_carrier": {"charge_before": 0, "captures": "hole", "zero_phonon_line_eV": 5.08, "relaxation_energy_eV": 1.08, "mean_phonon_energy_meV": 71, "huang_rhys_factor": 15.2, "classical_barrier_to_nonradiative_capture_eV": 3.69, "emission_peak_if_radiative_eV": 4.0, "emission_width_at_300_K_eV": 0.7}}, "structure": {"cell": {"a": 9.044, "b": 6.636, "c": 6.609, "beta": 101.55}, "sites": [["Lu", "4e", 0.0328, 0.1187, 0.2296], ["Lu", "4e", 0.3557, 0.141, 0.0082], ["Si", "4e", 0.2978, 0.5966, 0.0002], ["O", "4e", 0.1081, 0.1216, 0.925], ["O", "4e", 0.1152, 0.6455, 0.9769], ["O", "4e", 0.2884, 0.0599, 0.3023], ["O", "4e", 0.3565, 0.0632, 0.6842], ["O", "4e", 0.3993, 0.704, 0.5031]], "relaxed_in": "r²SCAN", "starting_structure": "a measured one from the Crystallography Open Database"}, "ground_state": {"method": "r²SCAN", "program": "our DFT code", "energy_above_hull_meV_per_atom": 19, "magnetic_order": "none"}, "notes_on_the_results": {"notes": ["Charges from +1 to −3 were calculated, in a supercell of 128 atoms whose images lie 12.1 Å apart. There, at one mean-value k-point, away from Γ, VASP relaxed 20 defect structures with PBEsol, and then, with r²SCAN, the best at each charge that the defect held. A relaxation stops, often at its first step in the second functional, once it is predicted to gain under 4 meV more in the first or 8 meV in the second, and that gain is counted. One that runs out of steps may have up to 50 meV left. The size correction (after Kumagai and Oba) uses a static permittivity of 10.6 to 12.7 by axis. Of two sites it is on the one that is lowest at a charge of +1, by 0.17 eV in PBEsol. Its other charges were started only there, and on another site its levels may differ.", "Aligned by the mean electrostatic potential, HSE06's valence-band top lies 0.83 eV below r²SCAN's, and its conduction-band bottom 0.29 eV above r²SCAN's, whose gap is 5.22 eV with the supercell's settings. Unless it is said below, a deep level stays put while those edges move, so its depth changes by that edge's shift.", "At a charge of +1, it has 7 O at 2.06 to 2.31 Å, where Lu had 7 O at 2.20 to 2.41 Å. At a charge of 0, with one unpaired electron and 78% of the atoms' spin on one Zr, it has 7 O at 2.15 to 2.39 Å, where Lu had 7 O at 2.20 to 2.41 Å. At a charge of −1, it has 7 O at 2.13 to 2.39 Å, where Lu had 7 O at 2.20 to 2.41 Å.", "These energies put the crystal 8 meV per atom above its competing phases of other formulas, which is within the functional's error, so it is taken as level with them, which narrows the chemical potentials' range or fixes them.", "At a charge of 0 the defect can capture a hole from the valence-band top, which frees 5.08 eV. The atoms then move, by 3.2 amu^½ Å in mass-weighted distance, and give 1.08 eV to phonons, so the emission peaks at 4.00 eV. Of that relaxation, 0.34 eV is the correction for the cell's size, mostly for the ions' polarisation beyond it. The motion and its forces are only those within the cell. By the forces that set off that motion, the phonons' mean energy is 71 meV, and so the Huang–Rhys factor is 15. That makes the band 0.65 eV wide at half its height in the cold, and 0.70 eV at 300 K. The two states' parabolas cross 3.7 eV up, which is the classical barrier to capture without light. Any error in HSE06's gap passes into these energies. Stiff modes rule the phonons' mean energy, so the Huang–Rhys factor is a lower bound. The hole is taken from its band's edge, though by this method it first traps itself in this crystal, by 0.69 eV, which would lower the zero-phonon line by as much. In our tests in GaN, this method's emission peaks were 0.15 to 0.9 eV too low.", "With the Fermi level at the valence-band top, the formation energy is 22.05 eV at a charge of −3. By these runs that charge is never stable, and in a larger cell the defect may not keep it.", "O₂ is taken as no richer than at 1000 K and 1 bar, and all else is at 0 K. With the Fermi level less than 3.56 eV above the valence-band top its energy is below zero, so it would form until it had pushed the Fermi level back.", "At a charge of −2, where it isn't stable, the last carriers may be the band's own, which only so small a cell holds near the defect. The level (0/−1) lies inside r²SCAN's own conduction band, and would leave the gap if it moved with that edge to HSE06's. The level (0/−1) lies so near the conduction-band bottom that the charge −1 may not be stable. Only the nearest neighbours are listed, so longer bonds may be left out. HSE06 often makes so wide a gap too narrow, by a few tenths of an eV or, in the widest, by over 2 eV, so levels may lie further from one edge or both than is given, and one just inside the true gap may be missed. The edges' error also passes into the formation energies of charged states, and of those with a shallow or localised carrier.", "The remaining notes are on the crystal's structure and ground state.", "The crystal lies 19 meV per atom above another structure of this formula, a measured one (COD 2300211) in space group C2/c."], "on_the_method": {"known_error": "Twenty donors' levels were 0.15 eV from measured ones on average, but the seven deeper than 0.1 eV were 0.4 off and the worst 1.4; formation energies were 0.5 eV off for Schottky and Frenkel pairs, nearly all in halides, and a like calculation of neutral oxygen vacancies was 0.8 eV off."}}, "run_times": {"this_property": ["Our DFT code, r²SCAN single point (32 atoms, 24 k-points): 24 s on 4 vCPUs (AMD EPYC).", "Our DFT code, HSE06 single point with band energies (32 atoms, 18 k-points, bands at 2 k-points): 2.9 min on 16 vCPUs (AMD EPYC).", "Our DFT code, r²SCAN single point with band energies (32 atoms, 54 k-points, bands at 4 k-points): 13 s on 16 vCPUs (AMD EPYC).", "Our DFT code, r²SCAN DFPT Γ-point phonons, permittivity and Born charges with their ground state (32 atoms, 24 k-points, further k-points of its own for the field's response): 2.2 min on 16 vCPUs (AMD EPYC).", "pydefect, finite-size charge corrections, 23 runs: 2 to 3 s each on 4 vCPUs, summing to 54 s.", "Its runs, timed or not, include those on the perfect crystal, and any on an element, but not those behind its hull of competing phases."]}}